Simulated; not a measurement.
{"formula": "PbBi2S4", "space_group": "Pnma", "property": "relaxed structure and ground state", "method": {"name": "vdW-DF-cx", "program": "VASP 6.6.1", "in_general": "The crystal is relaxed with density functional theory in VASP, a plane-wave PAW code, using vdW-DF-cx, a nonlocal van der Waals functional, with spin. DFT starts from a learned potential's guess (PET-MAD or PET-OMat) where that lies near the starting structure, and from the starting structure too where the guess goes far. A few collinear magnetic orders are tried wherever a moment survives, and the relaxation keeps the starting symmetry unless such an order lowers it. All this is at 0 K, for perfectly ordered crystals, without zero-point energy, spin–orbit coupling or a Hubbard U. VASP gives the energies, forces and stresses, and our own optimiser moves the atoms and the cell, with the stress corrected for the finite cutoff.", "caveats": ["Spin–orbit coupling, which is left out, may narrow or close this gap. In our tests on 266 insulators with bismuth, pooled over methods from PBE and r²SCAN to hybrids and G₀W₀, it took 0.45 eV off the gap in the median, and up to 1.7."]}, "values": {"volume_Å3_per_atom": 24.49, "density_g_per_cm3": 7.3, "formation_energy_eV_per_atom": -0.476, "band_gap_eV": 1.05, "least_direct_gap_eV": 1.1, "magnetic_order": "none"}, "structure": {"cell": {"a": 11.641, "b": 4.065, "c": 14.493}, "sites": [["Pb", "4c", 0.2517, 0.25, 0.1525], ["Bi", "4c", 0.065, 0.25, 0.8913], ["Bi", "4c", 0.1062, 0.25, 0.4045], ["S", "4c", 0.0167, 0.25, 0.2148], ["S", "4c", 0.054, 0.25, 0.5925], ["S", "4c", 0.263, 0.25, 0.8002], ["S", "4c", 0.3337, 0.25, 0.5129]], "relaxed_in": "vdW-DF-cx", "starting_structure": "a measured one from the Crystallography Open Database", "before_relaxation": {"space_group": "Pnma", "cell": {"a": 11.802, "b": 4.076, "c": 14.569}, "sites": [["Pb", "4c", 0.2467, 0.25, 0.1526], ["Bi", "4c", 0.0681, 0.25, 0.8906], ["Bi", "4c", 0.1019, 0.25, 0.4053], ["S", "4c", 0.0174, 0.25, 0.2117], ["S", "4c", 0.0532, 0.25, 0.5931], ["S", "4c", 0.2587, 0.25, 0.7972], ["S", "4c", 0.3356, 0.25, 0.5161]]}}, "measured": ["Measured at an unlisted temperature: a = 11.802 Å, b = 4.076 Å and c = 14.569 Å (Olsen et al., Physics and Chemistry of Minerals, 2007; COD 9010916). The relaxed volume is 2.1% smaller. In the measured cell, the relaxed fractional coordinates put every atom within 0.07 Å of its measured place."], "notes_on_the_results": {"notes": ["Relaxed PbBi₂S₄: space group Pnma, 28 atoms in the primitive cell, 24.49 Å³ per atom, 7.30 g/cm³", "Neighbours: Pb has 7 S at 2.88 to 3.16 Å [1 more S at 3.64 Å]. Bi1 has 6 S at 2.66 to 3.03 Å [BiS₆ octahedron, uneven bonds, angles 87 to 97°]. Bi2 has 7 S at 2.76 to 3.08 Å. S1 has 3 Bi (2 at 2.72 and 1 at 2.94 Å) and 1 Pb at 2.88 Å. S2 has 3 Bi (2 at 2.76 and 1 at 2.79 Å) and 2 Pb at 3.16 Å. S3 has 3 Bi (1 at 2.66 and 2 at 2.96 Å) and 2 Pb at 2.96 Å. S4 has 4 Bi (2 at 2.94, 1 at 3.03 and 1 at 3.08 Å) and 2 Pb at 3.04 Å.", "DFT ends in this structure both from the starting structure and from a learned potential's guess.", "Formation energy: −0.476 eV per atom, from fcc Pb (space group Fm-3m), rhombohedral Bi (space group R-3m) and orthorhombic S₈ (space group Fddd).", "Magnetism: no moments survive from a start with parallel spins.", "Band gap (vdW-DF-cx): 1.05 eV, indirect, from a point near k = (0, 0.1, 0) to a point near k = (0.42, 0, 0). At their nearest, the two edges' k-points lie 0.27 Å⁻¹ apart. The least direct gap is 1.10 eV, at a point near k = (0.39, 0, 0). Spin–orbit coupling, which is left out, may narrow or close this gap. In our tests on 266 insulators with bismuth, pooled over methods from PBE and r²SCAN to hybrids and G₀W₀, it took 0.45 eV off the gap in the median, and up to 1.7. Here k is in the reciprocal axes of the conventional cell."]}, "run_times": {"this_calculation": ["The learned potential PET-MAD, first guess at the structure, which DFT may not use (28 atoms): 10 s on 4 vCPUs (AMD EPYC).", "VASP, vdW-DF-cx single point, 3 runs (28 atoms): from 3.7 min (8 k-points, spin-polarised, light settings) to 8.5 min (32 k-points) on 32 vCPUs (AMD EPYC), summing to 17 min.", "The learned potential PET-OMat, finite-difference Hessian to precondition DFT's relaxation, 2 runs (28 atoms): 14 to 15 s each on 4 vCPUs.", "VASP, vdW-DF-cx relaxation, 2 runs (28 atoms): 7.8 min (6 k-points, 5 steps) and 21 min (8 k-points, 11 steps) on 32 vCPUs.", "VASP, vdW-DF-cx single point with band energies (28 atoms, 12 k-points, bands at 98 k-points): 38 min on 32 vCPUs (AMD EPYC).", "Together these used 45 vCPU-hours."]}}